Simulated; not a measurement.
{"material": "amorphous Lu₀.₆Zr₀.₄O₁.₀₃N₀.₄₄ on GaN", "family": "amorphous insulators on GaN and silicon carbide", "design": {"channel": "GaN", "host": "Lu", "guest": "Zr", "share": 0.4, "nitrogen": 0.3}, "what": "one periodic stack of amorphous Lu₀.₆Zr₀.₄O₁.₀₃N₀.₄₄ and GaN(0001), with two interfaces", "formula": "Ga120Lu27Zr18H18N143O51", "method": "Quenched from the melt with the learned potential PET-MAD, and partly relaxed in r²SCAN with the channel's inner planes held. The barriers use this stack's line-up, HSE06 edges for the channel, and dielectric-dependent PBE0 edges for the vibrating glass. The channel is two mirrored halves, whose backs are capped with hydrogen and face each other across a gap.", "check_against_measurements": {"summary": "Barriers for holes were compared with 18 photoemission values from three groups, mostly of simple oxides on GaN. A change of insulator within one group's values was 0.63 eV off, against 1.03 eV for predicting no change, but among the metal oxides alone it was hardly better than predicting no change. Barriers for electrons failed the same check (1.6 eV off, no better than no change), and oxynitrides, the interface's own dipole and the other properties are unchecked.", "properties": {"barrier for holes": {"bar": "missed, with an error in a change of 0.63 eV, where 0.5 was allowed and predicting no change gives 1.03", "least_change_taken_as_resolved": "0.65 eV"}}, "failed": {"barrier for electrons": "an error in a change of 1.63 eV, against a bar of 0.50 and 1.60 for predicting no change"}}, "known_limit": "Against 12 measured cases on GaN and SiC, ten of this method's conduction edges were within about 0.8 eV, as often high as low. MgO's was about 3 eV too low, and that of an oxide of Al and Ti 1.5 eV too high. So a change in the barrier for electrons between insulators was no better than predicting none.", "caveats": ["By our own rule, a cell is partly crystallised if its cations' strongest Bragg peak is over half a perfect crystal's. Glassy ones have 0.15 to 0.4 of it, and some lie between.", "The hybrid's gaps of these glasses can miss those of real films by about 2 eV either way. Silica's is 9.9 eV against a measured 8.9 (Afanas'ev and Stesmans, 2000), and MgO's barriers on GaN are 2.3 eV for holes and 0.1 for electrons, against a measured 1.2 and 2.8 (Supardan and colleagues, 2019)."], "quench_ps": 13.8, "partly_crystallised": false, "strongest_bragg_peak_of_the_cations": 0.402, "barriers_ev": {"electrons": 1.005, "holes": -0.276}, "r2scan_gap_at_one_k_point_ev": 1.73, "largest_force_left_ev_angstrom": 0.08, "structure_from_learned_potential": {"lattice_angstrom": [[9.567, 5.524, 0.0], [-9.567, 5.524, 0.0], [0.0, 0.0, 46.228]], "sites_fractional": [["Ga", 0.9976, 0.502, 0.6045], ["Ga", 0.1696, 0.8348, 0.6053], ["Ga", 0.0003, 0.9978, 0.606], ["Ga", 0.168, 0.3372, 0.6078], ["Ga", 0.3179, 0.6564, 0.6005], ["Ga", 0.34, 0.1642, 0.6084], ["Ga", 0.4975, 0.5012, 0.6081], ["Ga", 0.67, 0.8331, 0.5971], ["Ga", 0.5039, 0.996, 0.6092], ["Ga", 0.6681, 0.3351, 0.6107], ["Ga", 0.8314, 0.6641, 0.606], ["Ga", 0.8329, 0.1688, 0.6116], ["N", 0.1592, 0.6673, 0.5896], ["N", 0.3401, 0.0001, 0.5928], ["N", 0.1692, 0.1668, 0.5947], ["N", 0.3327, 0.4951, 0.5916], ["N", 0.4976, 0.8269, 0.5926], ["N", 0.5018, 0.3356, 0.5949], ["N", 0.6639, 0.6633, 0.5914], ["N", 0.8354, 0.0043, 0.5936], ["N", 0.6664, 0.1665, 0.595], ["N", 0.8282, 0.4978, 0.5923], ["N", 0.9993, 0.8322, 0.593], ["N", 0.9995, 0.3319, 0.594], ["Ga", 0.1643, 0.6667, 0.5487], ["Ga", 0.3348, 0.0007, 0.5509], ["Ga", 0.1684, 0.1676, 0.5515], ["Ga", 0.3335, 0.4976, 0.5499], ["Ga", 0.4982, 0.8339, 0.5493], ["Ga", 0.5009, 0.3333, 0.5519], ["Ga", 0.6659, 0.6635, 0.5492], ["Ga", 0.8365, 0.0042, 0.55], ["Ga", 0.6669, 0.1675, 0.5523], ["Ga", 0.8317, 0.4987, 0.5506], ["Ga", 1.0, 0.8328, 0.5506], ["Ga", 0.0, 0.3327, 0.5514], ["N", 0.0, 0.5, 0.5369], ["N", 0.1667, 0.8333, 0.5369], ["N", 0.0, 0.0, 0.5369], ["N", 0.1667, 0.3333, 0.5369], ["N", 0.3333, 0.6667, 0.5369], ["N", 0.3333, 0.1667, 0.5369], ["N", 0.5, 0.5, 0.5369], ["N", 0.6667, 0.8333, 0.5369], ["N", 0.5, 0.0, 0.5369], ["N", 0.6667, 0.3333, 0.5369], ["N", 0.8333, 0.6667, 0.5369], ["N", 0.8333, 0.1667, 0.5369], ["Ga", 0.0, 0.5, 0.4946], ["Ga", 0.1667, 0.8333, 0.4946], ["Ga", 0.0, 0.0, 0.4946], ["Ga", 0.1667, 0.3333, 0.4946], ["Ga", 0.3333, 0.6667, 0.4946], ["Ga", 0.3333, 0.1667, 0.4946], ["Ga", 0.5, 0.5, 0.4946], ["Ga", 0.6667, 0.8333, 0.4946], ["Ga", 0.5, 0.0, 0.4946], ["Ga", 0.6667, 0.3333, 0.4946], ["Ga", 0.8333, 0.6667, 0.4946], ["Ga", 0.8333, 0.1667, 0.4946], ["N", 0.1667, 0.6667, 0.4807], ["N", 0.3333, 1.0, 0.4807], ["N", 0.1667, 0.1667, 0.4807], ["N", 0.3333, 0.5, 0.4807], ["N", 0.5, 0.8333, 0.4807], ["N", 0.5, 0.3333, 0.4807], ["N", 0.6667, 0.6667, 0.4807], ["N", 0.8333, 1.0, 0.4807], ["N", 0.6667, 0.1667, 0.4807], ["N", 0.8333, 0.5, 0.4807], ["N", 0.0, 0.8333, 0.4807], ["N", 1.0, 0.3333, 0.4807], ["Ga", 0.1667, 0.6667, 0.4384], ["Ga", 0.3333, 1.0, 0.4384], ["Ga", 0.1667, 0.1667, 0.4384], ["Ga", 0.3333, 0.5, 0.4384], ["Ga", 0.5, 0.8333, 0.4384], ["Ga", 0.5, 0.3333, 0.4384], ["Ga", 0.6667, 0.6667, 0.4384], ["Ga", 0.8333, 1.0, 0.4384], ["Ga", 0.6667, 0.1667, 0.4384], ["Ga", 0.8333, 0.5, 0.4384], ["Ga", 0.0, 0.8333, 0.4384], ["Ga", 1.0, 0.3333, 0.4384], ["N", 0.0, 0.5, 0.4246], ["N", 0.1667, 0.8333, 0.4246], ["N", 0.0, 0.0, 0.4246], ["N", 0.1667, 0.3333, 0.4246], ["N", 0.3333, 0.6667, 0.4246], ["N", 0.3333, 0.1667, 0.4246], ["N", 0.5, 0.5, 0.4246], ["N", 0.6667, 0.8333, 0.4246], ["N", 0.5, 0.0, 0.4246], ["N", 0.6667, 0.3333, 0.4246], ["N", 0.8333, 0.6667, 0.4246], ["N", 0.8333, 0.1667, 0.4246], ["Ga", 0.0, 0.5, 0.3822], ["Ga", 0.1667, 0.8333, 0.3822], ["Ga", 0.0, 0.0, 0.3822], ["Ga", 0.1667, 0.3333, 0.3822], ["Ga", 0.3333, 0.6667, 0.3822], ["Ga", 0.3333, 0.1667, 0.3822], ["Ga", 0.5, 0.5, 0.3822], ["Ga", 0.6667, 0.8333, 0.3822], ["Ga", 0.5, 0.0, 0.3822], ["Ga", 0.6667, 0.3333, 0.3822], ["Ga", 0.8333, 0.6667, 0.3822], ["Ga", 0.8333, 0.1667, 0.3822], ["N", 0.1667, 0.6667, 0.3684], ["N", 0.3333, 1.0, 0.3684], ["N", 0.1667, 0.1667, 0.3684], ["N", 0.3333, 0.5, 0.3684], ["N", 0.5, 0.8333, 0.3684], ["N", 0.5, 0.3333, 0.3684], ["N", 0.6667, 0.6667, 0.3684], ["N", 0.8333, 1.0, 0.3684], ["N", 0.6667, 0.1667, 0.3684], ["N", 0.8333, 0.5, 0.3684], ["N", 0.0, 0.8333, 0.3684], ["N", 1.0, 0.3333, 0.3684], ["H", 0.3333, 1.0, 0.3463], ["H", 0.1667, 0.1667, 0.3463], ["H", 0.3333, 0.5, 0.3463], ["H", 0.5, 0.8333, 0.3463], ["H", 0.6667, 0.6667, 0.3463], ["H", 0.6667, 0.1667, 0.3463], ["H", 0.8333, 0.5, 0.3463], ["H", 0.0, 0.8333, 0.3463], ["H", 1.0, 0.3333, 0.3463], ["Ga", 0.998, 0.5032, 0.002], ["Ga", 0.161, 0.8348, 0.0004], ["Ga", 0.0009, 0.0029, 0.0054], ["Ga", 0.1657, 0.3319, 0.0044], ["Ga", 0.3287, 0.668, 0.998], ["Ga", 0.3292, 0.1697, 0.0007], ["Ga", 0.4977, 0.5064, 0.9977], ["Ga", 0.6593, 0.8388, 0.999], ["Ga", 0.4972, 0.006, 0.9986], ["Ga", 0.6625, 0.3384, 0.9977], ["Ga", 0.8329, 0.6706, 0.9995], ["Ga", 0.8305, 0.1667, 0.0018], ["N", 0.1647, 0.6689, 0.0141], ["N", 0.3308, 0.002, 0.0132], ["N", 0.1677, 0.1681, 0.0171], ["N", 0.3326, 0.5044, 0.0134], ["N", 0.4953, 0.8384, 0.0129], ["N", 0.4977, 0.3391, 0.0128], ["N", 0.6646, 0.6729, 0.0126], ["N", 0.8283, 0.9997, 0.0146], ["N", 0.6632, 0.1714, 0.0125], ["N", 0.8288, 0.5007, 0.0133], ["N", 0.9971, 0.8323, 0.0156], ["N", 0.9967, 0.3353, 0.0147], ["Ga", 0.1673, 0.6672, 0.0562], ["Ga", 0.3332, 0.0001, 0.0559], ["Ga", 0.1678, 0.1669, 0.0582], ["Ga", 0.3349, 0.5019, 0.056], ["Ga", 0.4995, 0.8341, 0.0556], ["Ga", 0.5002, 0.3348, 0.0555], ["Ga", 0.6664, 0.6676, 0.0554], ["Ga", 0.8315, 0.9991, 0.0568], ["Ga", 0.6654, 0.1675, 0.0557], ["Ga", 0.8321, 0.4998, 0.056], ["Ga", 0.9997, 0.8319, 0.0571], ["Ga", 0.9993, 0.3337, 0.057], ["N", 0.0, 0.5, 0.07], ["N", 0.1667, 0.8333, 0.07], ["N", 0.0, 0.0, 0.07], ["N", 0.1667, 0.3333, 0.07], ["N", 0.3333, 0.6667, 0.07], ["N", 0.3333, 0.1667, 0.07], ["N", 0.5, 0.5, 0.07], ["N", 0.6667, 0.8333, 0.07], ["N", 0.5, 0.0, 0.07], ["N", 0.6667, 0.3333, 0.07], ["N", 0.8333, 0.6667, 0.07], ["N", 0.8333, 0.1667, 0.07], ["Ga", 0.0, 0.5, 0.1124], ["Ga", 0.1667, 0.8333, 0.1124], ["Ga", 0.0, 0.0, 0.1124], ["Ga", 0.1667, 0.3333, 0.1124], ["Ga", 0.3333, 0.6667, 0.1124], ["Ga", 0.3333, 0.1667, 0.1124], ["Ga", 0.5, 0.5, 0.1124], ["Ga", 0.6667, 0.8333, 0.1124], ["Ga", 0.5, 0.0, 0.1124], ["Ga", 0.6667, 0.3333, 0.1124], ["Ga", 0.8333, 0.6667, 0.1124], ["Ga", 0.8333, 0.1667, 0.1124], ["N", 0.1667, 0.6667, 0.1262], ["N", 0.3333, 1.0, 0.1262], ["N", 0.1667, 0.1667, 0.1262], ["N", 0.3333, 0.5, 0.1262], ["N", 0.5, 0.8333, 0.1262], ["N", 0.5, 0.3333, 0.1262], ["N", 0.6667, 0.6667, 0.1262], ["N", 0.8333, 1.0, 0.1262], ["N", 0.6667, 0.1667, 0.1262], ["N", 0.8333, 0.5, 0.1262], ["N", 0.0, 0.8333, 0.1262], ["N", 1.0, 0.3333, 0.1262], ["Ga", 0.1667, 0.6667, 0.1685], ["Ga", 0.3333, 1.0, 0.1685], ["Ga", 0.1667, 0.1667, 0.1685], ["Ga", 0.3333, 0.5, 0.1685], ["Ga", 0.5, 0.8333, 0.1685], ["Ga", 0.5, 0.3333, 0.1685], ["Ga", 0.6667, 0.6667, 0.1685], ["Ga", 0.8333, 1.0, 0.1685], ["Ga", 0.6667, 0.1667, 0.1685], ["Ga", 0.8333, 0.5, 0.1685], ["Ga", 0.0, 0.8333, 0.1685], ["Ga", 1.0, 0.3333, 0.1685], ["N", 0.0, 0.5, 0.1824], ["N", 0.1667, 0.8333, 0.1824], ["N", 0.0, 0.0, 0.1824], ["N", 0.1667, 0.3333, 0.1824], ["N", 0.3333, 0.6667, 0.1824], ["N", 0.3333, 0.1667, 0.1824], ["N", 0.5, 0.5, 0.1824], ["N", 0.6667, 0.8333, 0.1824], ["N", 0.5, 0.0, 0.1824], ["N", 0.6667, 0.3333, 0.1824], ["N", 0.8333, 0.6667, 0.1824], ["N", 0.8333, 0.1667, 0.1824], ["Ga", 0.0, 0.5, 0.2247], ["Ga", 0.1667, 0.8333, 0.2247], ["Ga", 0.0, 0.0, 0.2247], ["Ga", 0.1667, 0.3333, 0.2247], ["Ga", 0.3333, 0.6667, 0.2247], ["Ga", 0.3333, 0.1667, 0.2247], ["Ga", 0.5, 0.5, 0.2247], ["Ga", 0.6667, 0.8333, 0.2247], ["Ga", 0.5, 0.0, 0.2247], ["Ga", 0.6667, 0.3333, 0.2247], ["Ga", 0.8333, 0.6667, 0.2247], ["Ga", 0.8333, 0.1667, 0.2247], ["N", 0.1667, 0.6667, 0.2386], ["N", 0.3333, 1.0, 0.2386], ["N", 0.1667, 0.1667, 0.2386], ["N", 0.3333, 0.5, 0.2386], ["N", 0.5, 0.8333, 0.2386], ["N", 0.5, 0.3333, 0.2386], ["N", 0.6667, 0.6667, 0.2386], ["N", 0.8333, 1.0, 0.2386], ["N", 0.6667, 0.1667, 0.2386], ["N", 0.8333, 0.5, 0.2386], ["N", 0.0, 0.8333, 0.2386], ["N", 1.0, 0.3333, 0.2386], ["H", 0.3333, 1.0, 0.2606], ["H", 0.1667, 0.1667, 0.2606], ["H", 0.3333, 0.5, 0.2606], ["H", 0.5, 0.8333, 0.2606], ["H", 0.6667, 0.6667, 0.2606], ["H", 0.6667, 0.1667, 0.2606], ["H", 0.8333, 0.5, 0.2606], ["H", 0.0, 0.8333, 0.2606], ["H", 1.0, 0.3333, 0.2606], ["O", 0.7959, 0.6719, 0.6442], ["Zr", 0.2326, 0.2123, 0.7473], ["O", 0.4908, 0.0411, 0.7064], ["Lu", 0.6787, 0.0392, 0.6856], ["N", 0.7545, 0.7109, 0.7557], ["N", 0.3362, 0.6871, 0.9575], ["Zr", 0.6571, 0.5055, 0.672], ["Lu", 0.4702, 0.2006, 0.9301], ["N", 0.8315, 0.1798, 0.6523], ["Lu", 0.144, 0.8464, 0.806], ["Zr", 0.323, 0.5231, 0.7686], ["N", 0.6889, 0.7075, 0.9098], ["Lu", 0.9933, 0.6454, 0.9341], ["Lu", 0.5178, 0.8737, 0.7912], ["N", 0.8392, 0.6741, 0.9586], ["O", 0.5094, 0.392, 0.9051], ["O", 0.6103, 0.1484, 0.8327], ["Lu", 0.4873, 0.6777, 0.9275], ["Zr", 0.4514, 0.602, 0.8365], ["Lu", 0.6245, 0.4881, 0.8656], ["N", 0.3377, 0.1448, 0.6498], ["O", 0.9756, 0.8617, 0.8544], ["O", 0.6193, 0.3546, 0.7743], ["Lu", 0.8189, 0.4859, 0.7921], ["O", 0.5923, 0.1561, 0.8986], ["Lu", 0.4623, 0.1463, 0.7983], ["O", 0.7609, 0.9599, 0.7953], ["N", 0.4516, 0.5468, 0.728], ["O", 0.508, 0.5409, 0.6484], ["Zr", 0.1414, 0.1396, 0.9362], ["N", 0.6899, 0.3677, 0.6519], ["Zr", 0.9647, 0.1717, 0.8814], ["O", 0.0135, 0.0035, 0.9661], ["Lu", 0.7531, 0.7633, 0.804], ["O", 0.4732, 0.8584, 0.9071], ["O", 0.7878, 0.2556, 0.7114], ["O", 0.3511, 0.9199, 0.7912], ["O", 0.9583, 0.9181, 0.7169], ["N", 0.6611, 0.8239, 0.681], ["O", 0.9088, 0.7001, 0.8062], ["O", 0.2825, 0.6279, 0.6392], ["O", 0.3965, 0.7542, 0.754], ["O", 0.0023, 0.4963, 0.9606], ["O", 0.6421, 0.3495, 0.9571], ["Zr", 0.0054, 0.3306, 0.9432], ["Zr", 0.06, 0.4517, 0.8228], ["Lu", 0.2485, 0.2725, 0.8166], ["O", 0.8987, 0.5372, 0.7477], ["Zr", 0.675, 0.5298, 0.9337], ["O", 0.1091, 0.8272, 0.7601], ["Zr", 0.7919, 0.8464, 0.8775], ["O", 0.6909, 0.9622, 0.7311], ["Lu", 0.9667, 0.3913, 0.74], ["N", 0.923, 0.3637, 0.7887], ["O", 0.1396, 0.1973, 0.8574], ["O", 0.1378, 0.2916, 0.9656], ["O", 0.8344, 0.1657, 0.9615], ["N", 0.6698, 0.6825, 0.846], ["O", 0.5282, 0.6708, 0.7935], ["O", 0.2233, 0.2369, 0.7031], ["Lu", 0.5358, 0.9914, 0.8655], ["Lu", 0.1592, 0.6634, 0.6711], ["O", 0.7615, 0.4485, 0.8391], ["O", 0.3658, 0.5811, 0.8807], ["Lu", 0.9284, 0.6514, 0.8547], ["O", 0.1909, 0.8367, 0.6445], ["N", 0.9284, 0.2876, 0.8485], ["O", 0.4562, 0.8017, 0.8373], ["O", 0.3138, 0.1675, 0.9609], ["Lu", 0.8392, 0.8588, 0.9432], ["O", 0.064, 0.1097, 0.7707], ["Zr", 0.322, 0.8352, 0.9386], ["O", 0.6578, 0.8643, 0.9571], ["Zr", 0.4813, 0.7365, 0.6557], ["O", 0.0005, 0.9995, 0.6469], ["N", 0.3692, 0.6931, 0.692], ["O", 0.4938, 0.0262, 0.9561], ["Zr", 0.3563, 0.9854, 0.6699], ["N", 0.3755, 0.3634, 0.7742], ["O", 0.2087, 0.8455, 0.7003], ["Lu", 0.8606, 0.9676, 0.7513], ["N", 0.1036, 0.6496, 0.8357], ["O", 0.838, 0.6439, 0.6961], ["O", 0.3664, 0.1213, 0.7503], ["O", 0.8641, 0.2515, 0.9094], ["N", 0.1224, 0.2969, 0.9118], ["Lu", 0.1791, 0.0209, 0.8668], ["N", 0.164, 0.3903, 0.743], ["Lu", 0.7768, 0.3193, 0.8757], ["Zr", 0.8651, 0.3569, 0.6699], ["O", 0.2492, 0.0717, 0.8192], ["O", 0.2798, 0.1478, 0.9041], ["O", 0.5131, 0.5347, 0.9573], ["Zr", 0.5787, 0.4947, 0.7497], ["O", 0.3141, 0.9322, 0.8641], ["Lu", 0.3117, 0.9026, 0.7416], ["N", 0.5032, 0.9469, 0.6495], ["O", 0.154, 0.8246, 0.96], ["O", 0.6106, 0.0997, 0.7748], ["O", 0.0559, 0.4689, 0.6962], ["N", 0.4254, 0.3998, 0.844], ["Lu", 0.6756, 0.0498, 0.928], ["N", 0.8251, 0.5305, 0.8978], ["O", 0.9921, 0.5198, 0.6437], ["N", 0.2514, 0.4797, 0.8124], ["O", 0.1883, 0.3369, 0.6486], ["N", 0.7457, 0.0035, 0.8758], ["N", 0.9686, 0.9937, 0.9063], ["Lu", 0.3112, 0.3581, 0.8859], ["Zr", 0.9307, 0.7269, 0.7351], ["Lu", 0.5994, 0.2158, 0.7354], ["O", 0.5957, 0.3976, 0.7142], ["Lu", 0.2509, 0.4535, 0.6996], ["O", 0.1686, 0.7235, 0.9068], ["Zr", 0.5333, 0.7543, 0.7209], ["Lu", 0.8624, 0.8365, 0.6752], ["Zr", 0.1765, 0.1653, 0.663], ["Lu", 0.7852, 0.1626, 0.8098], ["Lu", 0.27, 0.7218, 0.8687]]}, "structure_after_r2scan": {"lattice_angstrom": [[9.567, 5.524, 0.0], [-9.567, 5.524, 0.0], [0.0, 0.0, 46.228]], "sites_fractional": [["Ga", 0.9997, 0.5024, 0.6051], ["Ga", 0.1717, 0.8344, 0.6061], ["Ga", 0.0019, 0.9971, 0.6063], ["Ga", 0.1703, 0.3363, 0.6081], ["Ga", 0.3197, 0.6558, 0.6011], ["Ga", 0.3419, 0.163, 0.6087], ["Ga", 0.4992, 0.5004, 0.6086], ["Ga", 0.6717, 0.8329, 0.5982], ["Ga", 0.5057, 0.995, 0.6095], ["Ga", 0.6704, 0.3347, 0.6112], ["Ga", 0.8332, 0.6635, 0.6062], ["Ga", 0.8354, 0.1698, 0.6116], ["N", 0.1613, 0.6672, 0.59], ["N", 0.3415, 0.999, 0.5929], ["N", 0.1707, 0.166, 0.5945], ["N", 0.3347, 0.4947, 0.5917], ["N", 0.499, 0.8263, 0.5925], ["N", 0.5037, 0.3354, 0.595], ["N", 0.6655, 0.6632, 0.5916], ["N", 0.837, 0.004, 0.5937], ["N", 0.6683, 0.1662, 0.595], ["N", 0.8304, 0.4974, 0.5925], ["N", 0.0015, 0.8317, 0.5931], ["N", 0.0024, 0.333, 0.594], ["Ga", 0.1644, 0.6669, 0.5491], ["Ga", 0.3349, 0.0005, 0.5512], ["Ga", 0.1685, 0.1675, 0.5517], ["Ga", 0.3337, 0.4975, 0.5502], ["Ga", 0.4986, 0.8338, 0.5497], ["Ga", 0.5012, 0.3334, 0.5522], ["Ga", 0.666, 0.6636, 0.5496], ["Ga", 0.8364, 0.004, 0.5504], ["Ga", 0.667, 0.1675, 0.5525], ["Ga", 0.832, 0.4986, 0.5509], ["Ga", 0.0004, 0.8328, 0.5509], ["Ga", 0.0004, 0.333, 0.5517], ["N", 0.0, 0.5, 0.5369], ["N", 0.1667, 0.8333, 0.5369], ["N", 0.0, 0.0, 0.5369], ["N", 0.1667, 0.3333, 0.5369], ["N", 0.3333, 0.6667, 0.5369], ["N", 0.3333, 0.1667, 0.5369], ["N", 0.5, 0.5, 0.5369], ["N", 0.6667, 0.8333, 0.5369], ["N", 0.5, 0.0, 0.5369], ["N", 0.6667, 0.3333, 0.5369], ["N", 0.8333, 0.6667, 0.5369], ["N", 0.8333, 0.1667, 0.5369], ["Ga", 0.0, 0.5, 0.4946], ["Ga", 0.1667, 0.8333, 0.4946], ["Ga", 0.0, 0.0, 0.4946], ["Ga", 0.1667, 0.3333, 0.4946], ["Ga", 0.3333, 0.6667, 0.4946], ["Ga", 0.3333, 0.1667, 0.4946], ["Ga", 0.5, 0.5, 0.4946], ["Ga", 0.6667, 0.8333, 0.4946], ["Ga", 0.5, 0.0, 0.4946], ["Ga", 0.6667, 0.3333, 0.4946], ["Ga", 0.8333, 0.6667, 0.4946], ["Ga", 0.8333, 0.1667, 0.4946], ["N", 0.1667, 0.6667, 0.4807], ["N", 0.3333, 1.0, 0.4807], ["N", 0.1667, 0.1667, 0.4807], ["N", 0.3333, 0.5, 0.4807], ["N", 0.5, 0.8333, 0.4807], ["N", 0.5, 0.3333, 0.4807], ["N", 0.6667, 0.6667, 0.4807], ["N", 0.8333, 1.0, 0.4807], ["N", 0.6667, 0.1667, 0.4807], ["N", 0.8333, 0.5, 0.4807], ["N", 0.0, 0.8333, 0.4807], ["N", 1.0, 0.3333, 0.4807], ["Ga", 0.1667, 0.6667, 0.4384], ["Ga", 0.3333, 1.0, 0.4384], ["Ga", 0.1667, 0.1667, 0.4384], ["Ga", 0.3333, 0.5, 0.4384], ["Ga", 0.5, 0.8333, 0.4384], ["Ga", 0.5, 0.3333, 0.4384], ["Ga", 0.6667, 0.6667, 0.4384], ["Ga", 0.8333, 1.0, 0.4384], ["Ga", 0.6667, 0.1667, 0.4384], ["Ga", 0.8333, 0.5, 0.4384], ["Ga", 0.0, 0.8333, 0.4384], ["Ga", 1.0, 0.3333, 0.4384], ["N", 0.0, 0.5, 0.4246], ["N", 0.1667, 0.8333, 0.4246], ["N", 0.0, 0.0, 0.4246], ["N", 0.1667, 0.3333, 0.4246], ["N", 0.3333, 0.6667, 0.4246], ["N", 0.3333, 0.1667, 0.4246], ["N", 0.5, 0.5, 0.4246], ["N", 0.6667, 0.8333, 0.4246], ["N", 0.5, 0.0, 0.4246], ["N", 0.6667, 0.3333, 0.4246], ["N", 0.8333, 0.6667, 0.4246], ["N", 0.8333, 0.1667, 0.4246], ["Ga", 0.0, 0.5, 0.3822], ["Ga", 0.1667, 0.8333, 0.3822], ["Ga", 0.0, 0.0, 0.3822], ["Ga", 0.1667, 0.3333, 0.3822], ["Ga", 0.3333, 0.6667, 0.3822], ["Ga", 0.3333, 0.1667, 0.3822], ["Ga", 0.5, 0.5, 0.3822], ["Ga", 0.6667, 0.8333, 0.3822], ["Ga", 0.5, 0.0, 0.3822], ["Ga", 0.6667, 0.3333, 0.3822], ["Ga", 0.8333, 0.6667, 0.3822], ["Ga", 0.8333, 0.1667, 0.3822], ["N", 0.1667, 0.6667, 0.3684], ["N", 0.3333, 1.0, 0.3684], ["N", 0.1667, 0.1667, 0.3684], ["N", 0.3333, 0.5, 0.3684], ["N", 0.5, 0.8333, 0.3684], ["N", 0.5, 0.3333, 0.3684], ["N", 0.6667, 0.6667, 0.3684], ["N", 0.8333, 1.0, 0.3684], ["N", 0.6667, 0.1667, 0.3684], ["N", 0.8333, 0.5, 0.3684], ["N", 0.0, 0.8333, 0.3684], ["N", 1.0, 0.3333, 0.3684], ["H", 0.3333, 1.0, 0.3463], ["H", 0.1667, 0.1667, 0.3463], ["H", 0.3333, 0.5, 0.3463], ["H", 0.5, 0.8333, 0.3463], ["H", 0.6667, 0.6667, 0.3463], ["H", 0.6667, 0.1667, 0.3463], ["H", 0.8333, 0.5, 0.3463], ["H", 0.0, 0.8333, 0.3463], ["H", 1.0, 0.3333, 0.3463], ["Ga", 0.9994, 0.5014, 0.0018], ["Ga", 0.1626, 0.8338, 0.0002], ["Ga", 0.0024, 0.0024, 0.0051], ["Ga", 0.1665, 0.3305, 0.0039], ["Ga", 0.33, 0.6669, 0.9977], ["Ga", 0.3307, 0.1687, 0.0006], ["Ga", 0.4997, 0.5052, 0.9974], ["Ga", 0.6609, 0.8375, 0.9987], ["Ga", 0.4983, 0.0047, 0.9983], ["Ga", 0.6635, 0.337, 0.9979], ["Ga", 0.8342, 0.6684, 0.9994], ["Ga", 0.8317, 0.1658, 0.0016], ["N", 0.1658, 0.6678, 0.014], ["N", 0.3323, 0.0011, 0.0133], ["N", 0.1691, 0.1674, 0.017], ["N", 0.3339, 0.5029, 0.0132], ["N", 0.4969, 0.8376, 0.0129], ["N", 0.499, 0.3382, 0.013], ["N", 0.666, 0.6719, 0.0127], ["N", 0.8298, 0.9991, 0.0146], ["N", 0.6642, 0.1699, 0.0126], ["N", 0.8305, 0.499, 0.0135], ["N", 0.9988, 0.8316, 0.0155], ["N", 0.9979, 0.3339, 0.0149], ["Ga", 0.1674, 0.6671, 0.056], ["Ga", 0.3333, 1.0, 0.0557], ["Ga", 0.1679, 0.1669, 0.0579], ["Ga", 0.335, 0.5017, 0.0556], ["Ga", 0.4996, 0.8341, 0.0553], ["Ga", 0.5001, 0.3348, 0.0553], ["Ga", 0.6665, 0.6676, 0.0552], ["Ga", 0.8316, 0.9991, 0.0566], ["Ga", 0.6654, 0.1673, 0.0555], ["Ga", 0.8323, 0.4997, 0.0558], ["Ga", 0.9999, 0.8318, 0.0568], ["Ga", 0.9995, 0.3335, 0.0568], ["N", 0.0, 0.5, 0.07], ["N", 0.1667, 0.8333, 0.07], ["N", 0.0, 0.0, 0.07], ["N", 0.1667, 0.3333, 0.07], ["N", 0.3333, 0.6667, 0.07], ["N", 0.3333, 0.1667, 0.07], ["N", 0.5, 0.5, 0.07], ["N", 0.6667, 0.8333, 0.07], ["N", 0.5, 0.0, 0.07], ["N", 0.6667, 0.3333, 0.07], ["N", 0.8333, 0.6667, 0.07], ["N", 0.8333, 0.1667, 0.07], ["Ga", 0.0, 0.5, 0.1124], ["Ga", 0.1667, 0.8333, 0.1124], ["Ga", 0.0, 0.0, 0.1124], ["Ga", 0.1667, 0.3333, 0.1124], ["Ga", 0.3333, 0.6667, 0.1124], ["Ga", 0.3333, 0.1667, 0.1124], ["Ga", 0.5, 0.5, 0.1124], ["Ga", 0.6667, 0.8333, 0.1124], ["Ga", 0.5, 0.0, 0.1124], ["Ga", 0.6667, 0.3333, 0.1124], ["Ga", 0.8333, 0.6667, 0.1124], ["Ga", 0.8333, 0.1667, 0.1124], ["N", 0.1667, 0.6667, 0.1262], ["N", 0.3333, 1.0, 0.1262], ["N", 0.1667, 0.1667, 0.1262], ["N", 0.3333, 0.5, 0.1262], ["N", 0.5, 0.8333, 0.1262], ["N", 0.5, 0.3333, 0.1262], ["N", 0.6667, 0.6667, 0.1262], ["N", 0.8333, 1.0, 0.1262], ["N", 0.6667, 0.1667, 0.1262], ["N", 0.8333, 0.5, 0.1262], ["N", 0.0, 0.8333, 0.1262], ["N", 1.0, 0.3333, 0.1262], ["Ga", 0.1667, 0.6667, 0.1685], ["Ga", 0.3333, 1.0, 0.1685], ["Ga", 0.1667, 0.1667, 0.1685], ["Ga", 0.3333, 0.5, 0.1685], ["Ga", 0.5, 0.8333, 0.1685], ["Ga", 0.5, 0.3333, 0.1685], ["Ga", 0.6667, 0.6667, 0.1685], ["Ga", 0.8333, 1.0, 0.1685], ["Ga", 0.6667, 0.1667, 0.1685], ["Ga", 0.8333, 0.5, 0.1685], ["Ga", 0.0, 0.8333, 0.1685], ["Ga", 1.0, 0.3333, 0.1685], ["N", 0.0, 0.5, 0.1824], ["N", 0.1667, 0.8333, 0.1824], ["N", 0.0, 0.0, 0.1824], ["N", 0.1667, 0.3333, 0.1824], ["N", 0.3333, 0.6667, 0.1824], ["N", 0.3333, 0.1667, 0.1824], ["N", 0.5, 0.5, 0.1824], ["N", 0.6667, 0.8333, 0.1824], ["N", 0.5, 0.0, 0.1824], ["N", 0.6667, 0.3333, 0.1824], ["N", 0.8333, 0.6667, 0.1824], ["N", 0.8333, 0.1667, 0.1824], ["Ga", 0.0, 0.5, 0.2247], ["Ga", 0.1667, 0.8333, 0.2247], ["Ga", 0.0, 0.0, 0.2247], ["Ga", 0.1667, 0.3333, 0.2247], ["Ga", 0.3333, 0.6667, 0.2247], ["Ga", 0.3333, 0.1667, 0.2247], ["Ga", 0.5, 0.5, 0.2247], ["Ga", 0.6667, 0.8333, 0.2247], ["Ga", 0.5, 0.0, 0.2247], ["Ga", 0.6667, 0.3333, 0.2247], ["Ga", 0.8333, 0.6667, 0.2247], ["Ga", 0.8333, 0.1667, 0.2247], ["N", 0.1667, 0.6667, 0.2386], ["N", 0.3333, 1.0, 0.2386], ["N", 0.1667, 0.1667, 0.2386], ["N", 0.3333, 0.5, 0.2386], ["N", 0.5, 0.8333, 0.2386], ["N", 0.5, 0.3333, 0.2386], ["N", 0.6667, 0.6667, 0.2386], ["N", 0.8333, 1.0, 0.2386], ["N", 0.6667, 0.1667, 0.2386], ["N", 0.8333, 0.5, 0.2386], ["N", 0.0, 0.8333, 0.2386], ["N", 1.0, 0.3333, 0.2386], ["H", 0.3333, 1.0, 0.2606], ["H", 0.1667, 0.1667, 0.2606], ["H", 0.3333, 0.5, 0.2606], ["H", 0.5, 0.8333, 0.2606], ["H", 0.6667, 0.6667, 0.2606], ["H", 0.6667, 0.1667, 0.2606], ["H", 0.8333, 0.5, 0.2606], ["H", 0.0, 0.8333, 0.2606], ["H", 1.0, 0.3333, 0.2606], ["O", 0.7987, 0.6689, 0.6443], ["Zr", 0.2459, 0.2113, 0.7471], ["O", 0.4994, 0.0385, 0.7065], ["Lu", 0.6859, 0.0395, 0.6854], ["N", 0.7723, 0.7128, 0.756], ["N", 0.339, 0.6826, 0.9573], ["Zr", 0.661, 0.5023, 0.6724], ["Lu", 0.475, 0.1966, 0.9301], ["N", 0.8396, 0.1827, 0.6522], ["Lu", 0.1579, 0.8429, 0.8072], ["Zr", 0.3353, 0.5206, 0.7686], ["N", 0.6939, 0.7039, 0.9101], ["Lu", 0.9971, 0.6396, 0.934], ["Lu", 0.5297, 0.8698, 0.7914], ["N", 0.8428, 0.6684, 0.9588], ["O", 0.5134, 0.3878, 0.9052], ["O", 0.621, 0.1479, 0.8336], ["Lu", 0.49, 0.6706, 0.9269], ["Zr", 0.4606, 0.5977, 0.836], ["Lu", 0.6309, 0.4816, 0.8651], ["N", 0.34, 0.1413, 0.6498], ["O", 0.9843, 0.8541, 0.8557], ["O", 0.6329, 0.3555, 0.7742], ["Lu", 0.8333, 0.4879, 0.7918], ["O", 0.5955, 0.1488, 0.8989], ["Lu", 0.4744, 0.1455, 0.7989], ["O", 0.7731, 0.9575, 0.7955], ["N", 0.4682, 0.5503, 0.7273], ["O", 0.5116, 0.5395, 0.6487], ["Zr", 0.1447, 0.1345, 0.9358], ["N", 0.6937, 0.3641, 0.6522], ["Zr", 0.9703, 0.1654, 0.8809], ["O", 0.016, 0.0015, 0.9662], ["Lu", 0.7663, 0.7614, 0.8046], ["O", 0.475, 0.8516, 0.907], ["O", 0.7972, 0.2532, 0.7114], ["O", 0.3646, 0.9179, 0.7916], ["O", 0.973, 0.9202, 0.7162], ["N", 0.669, 0.8259, 0.6798], ["O", 0.9227, 0.6996, 0.8073], ["O", 0.2869, 0.6262, 0.6396], ["O", 0.4096, 0.7544, 0.7538], ["O", 0.0054, 0.491, 0.9608], ["O", 0.6434, 0.346, 0.9577], ["Zr", 0.0073, 0.3258, 0.9423], ["Zr", 0.0701, 0.4458, 0.8226], ["Lu", 0.2549, 0.2656, 0.8162], ["O", 0.9182, 0.5395, 0.7471], ["Zr", 0.6807, 0.5247, 0.933], ["O", 0.1215, 0.8257, 0.7609], ["Zr", 0.7982, 0.8401, 0.8776], ["O", 0.7074, 0.9618, 0.7307], ["Lu", 0.9789, 0.3868, 0.7401], ["N", 0.9331, 0.3604, 0.7883], ["O", 0.1448, 0.1891, 0.8568], ["O", 0.1368, 0.2872, 0.9656], ["O", 0.8354, 0.1649, 0.9615], ["N", 0.6769, 0.6763, 0.8462], ["O", 0.5404, 0.6674, 0.7934], ["O", 0.239, 0.237, 0.7028], ["Lu", 0.542, 0.9855, 0.8652], ["Lu", 0.1673, 0.6625, 0.672], ["O", 0.7719, 0.4461, 0.8388], ["O", 0.3729, 0.5751, 0.8804], ["Lu", 0.9388, 0.6446, 0.8558], ["O", 0.1951, 0.836, 0.6452], ["N", 0.9359, 0.2831, 0.8484], ["O", 0.4653, 0.7963, 0.8372], ["O", 0.318, 0.1653, 0.9611], ["Lu", 0.8429, 0.8537, 0.9433], ["O", 0.0802, 0.1107, 0.7715], ["Zr", 0.3253, 0.8304, 0.9381], ["O", 0.662, 0.8618, 0.9573], ["Zr", 0.4872, 0.7351, 0.6559], ["O", 0.0041, 0.9962, 0.6468], ["N", 0.3786, 0.6942, 0.6922], ["O", 0.4954, 0.0212, 0.9562], ["Zr", 0.3625, 0.9849, 0.6704], ["N", 0.3894, 0.3636, 0.7734], ["O", 0.2154, 0.8432, 0.701], ["Lu", 0.8752, 0.9656, 0.7517], ["N", 0.1125, 0.641, 0.836], ["O", 0.843, 0.6406, 0.6963], ["O", 0.3791, 0.1194, 0.7508], ["O", 0.8677, 0.2431, 0.9088], ["N", 0.1277, 0.2909, 0.9113], ["Lu", 0.1871, 0.0159, 0.8668], ["N", 0.1784, 0.3881, 0.7425], ["Lu", 0.7798, 0.3103, 0.8751], ["Zr", 0.8722, 0.3577, 0.6703], ["O", 0.2614, 0.0691, 0.8195], ["O", 0.2851, 0.1393, 0.9045], ["O", 0.5175, 0.5319, 0.9575], ["Zr", 0.5939, 0.4973, 0.7494], ["O", 0.3186, 0.9233, 0.8626], ["Lu", 0.3231, 0.9014, 0.7423], ["N", 0.5072, 0.9471, 0.6495], ["O", 0.1597, 0.8213, 0.9601], ["O", 0.6226, 0.0983, 0.7753], ["O", 0.0663, 0.4659, 0.696], ["N", 0.4321, 0.394, 0.8436], ["Lu", 0.6801, 0.0444, 0.9277], ["N", 0.828, 0.5205, 0.8986], ["O", 0.9968, 0.521, 0.6442], ["N", 0.2618, 0.4751, 0.8116], ["O", 0.1934, 0.332, 0.6483], ["N", 0.75, 0.9963, 0.8762], ["N", 0.9749, 0.9901, 0.9066], ["Lu", 0.3168, 0.3519, 0.8853], ["Zr", 0.9474, 0.7281, 0.7347], ["Lu", 0.6093, 0.2148, 0.7359], ["O", 0.6063, 0.3948, 0.7142], ["Lu", 0.2641, 0.452, 0.6994], ["O", 0.1709, 0.7204, 0.9061], ["Zr", 0.5451, 0.7564, 0.7207], ["Lu", 0.8677, 0.8331, 0.6756], ["Zr", 0.1798, 0.1617, 0.6636], ["Lu", 0.7938, 0.1596, 0.8094], ["Lu", 0.2775, 0.7143, 0.8688]]}, "definitions": "The barrier for holes is the channel's valence edge less the insulator's, and that for electrons is the insulator's conduction edge less the channel's. By our own rule, the glass's valence edge passes over one filled level for every 20 anions, which in oxides usually puts it 0.2 to 0.7 eV under the highest, and with nitrogen can put it further. Its conduction edge passes over up to as many empty levels that are spread over fewer than ten atoms.", "run_times": ["r²SCAN and HSE06 on the channel's crystal (4 atoms): 11 s on 16 vCPUs (Intel Xeon).", "melt, quench and vibrations of the glass with PET-MAD, 6 runs (99 atoms): 1,496 to 2,060 s each on 4 vCPUs (AMD EPYC).", "r²SCAN relaxation of the glass in the DFT code, 6 runs (99 atoms): 400 to 1,873 s each on 16 vCPUs (Intel Xeon).", "levels of the glass in the DFT code, once with HSE06 and twice with dielectric-dependent PBE0, 6 runs (99 atoms): 741 to 2,128 s each on 16 vCPUs (Intel Xeon).", "melt and quench of the insulator on the channel with PET-MAD, 10 runs (287 atoms): 1,077 to 1,983 s each on 16 vCPUs (AMD EPYC).", "r²SCAN relaxation of the stack in the DFT code, 10 runs (377 atoms): 534 to 1,652 s each on 16 vCPUs (Intel Xeon)."]}